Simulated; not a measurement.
{"formula": "RbPbCuS2", "space_group": "P2/c", "property": "orbital make-up of the electronic states", "method": {"name": "r²SCAN+rVV10, with Löwdin's projections of the states", "program": "our DFT code", "known_error": "In our tests on 61 crystals, our DFT code and VASP agreed within 0.05 eV on a centre and 1 point on a share nine times in ten, but another choice of orbitals often changes a share by 10 to 60% of itself, and typically moves a centre by 0.1 eV, or by 0.3 for an early metal's d and 0.7 for a metal's p."}, "notes": ["Our DFT code projects the states on free atoms' orbitals, made orthogonal by Löwdin's method, and our own script averages over energy, so counts and shares are approximate.", "A shell's centre is the mean energy of the middle 80% of its filled states, over all its element's atoms, and its marks are the means around their 10% and 90% points. Its count includes its share of the bonds, so a formally empty shell has one too.", "Energies are from the valence-band top, and states are counted down to −12 eV, or −17 for Rb 4p, Pb 6s, Pb 6p and S 3p. A shell may have gaps between its marks, so its centre is a mean and needn't be a level. Weight in a distant band can pull a mark far out, and the centre too.", "The shares of the highest filled and the lowest empty state are means over any states that are degenerate with them. Those within 0.3 eV can differ, since a flatter band nearby can outweigh that state.", "The rest of the states lies in shells that aren't named, such as most elements' outer s, or in no orbital, as between the atoms. Most metals' empty p shells aren't projected on, so their neighbours' counts and shares take in part of that weight.", "These states are calculated without spin–orbit coupling, which would split Pb 6p and Rb 4p.", "The remaining notes are on the crystal's structure and ground state.", "r²SCAN+rVV10 puts Cu's and Ag's filled d levels too high, so such a compound's gap is typically 0.6 to 1.1 eV too narrow, and can close.", "With spin–orbit coupling a gap in r²SCAN+rVV10 is usually too narrow, so it needn't be nearer the real one than the gap without."], "structure": {"cell": {"a": 7.705, "b": 4.918, "c": 8.028, "beta": 110.28}, "sites": [["Rb", "2e", 0, 0.2588, 0.25], ["Pb", "2f", 0.5, 0.9102, 0.25], ["Cu", "2b", 0.5, 0.5, 0], ["S", "4g", 0.2713, 0.2507, 0.9975]], "relaxed_in": "r²SCAN+rVV10", "starting_structure": "a calculated one from the Alexandria database"}, "values": {"filled_shells": {"Rb 4p": {"electrons_per_atom": 6.0, "centre_eV": -10.82, "lower_mark_eV": -10.9, "upper_mark_eV": -10.7}, "Pb 6s": {"electrons_per_atom": 1.9, "centre_eV": -7.42, "lower_mark_eV": -9.7, "upper_mark_eV": -1.1}, "Pb 6p": {"electrons_per_atom": 1.7, "centre_eV": null, "lower_mark_eV": null, "upper_mark_eV": -1.3}, "Cu 3d": {"electrons_per_atom": 9.7, "centre_eV": -2.27, "lower_mark_eV": -3.6, "upper_mark_eV": -1.1}, "S 3p": {"electrons_per_atom": 4.9, "centre_eV": -2.46, "lower_mark_eV": -4.6, "upper_mark_eV": -0.7}}, "shares_within_0.3_eV_of_the_valence_band_top_percent": {"S 3p": 55, "Cu 3d": 25, "Pb 6s": 13, "Pb 6p": 2, "the rest": 5}, "shares_within_0.3_eV_of_the_conduction_band_bottom_percent": {"Pb 6p": 64, "S 3p": 8, "the rest": 28}, "shares_of_the_highest_filled_state_percent": {"S 3p": 60, "Cu 3d": 23, "Pb 6s": 13, "Pb 6p": 1, "the rest": 4}, "shares_of_the_lowest_empty_state_percent": {"Pb 6p": 61, "S 3p": 6, "the rest": 33}}, "ground_state": {"method": "r²SCAN+rVV10", "program": "our DFT code", "energy_above_hull_meV_per_atom": 54, "magnetic_order": "none"}, "notes_on_the_results": {"notes": ["Part of Pb 6p lies far down, among the s bands, which pull its lower mark down to −10.4 eV, and can pull its centre too, which comes out at −3.55 eV, so neither is given as a value.", "The highest energy at which Rb 4p holds most of the states is −10.65 eV, and the next band begins 2.25 eV above that."]}, "run_times": {"this_property": ["Our DFT code, r²SCAN+rVV10 single point with density of states (10 atoms, 80 k-points, 704-point k-mesh for the density of states): 45 s on 16 vCPUs (Intel Xeon)."]}}